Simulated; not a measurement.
{"formula": "LaAl3O6", "space_group": "C2/c", "property": "Seebeck coefficient against doping and temperature", "of": {"carriers": "electrons"}, "method": {"name": "Boltzmann equation at a constant relaxation time, on HSE06's bands with spin–orbit coupling, as our own script fitted them to its levels and r²SCAN's", "program": "The DFT code and BoltzTraP2 26.3.1", "known_error": "In our only tests with gaps over 1 eV in r²SCAN, on three oxides and TiCoSb, whose gaps reach 2.2 eV, it fell short of all 14 measured coefficients, typically by a third."}, "notes": ["BoltzTraP2 interpolated the bands from 262 k-points that symmetry leaves distinct, and misses further points near the edges by about 3 meV.", "Each mass is that of one parabolic band with as many electrons and the same conductivity or Seebeck coefficient.", "The values without an axis are for grains of all orientations side by side. In so low a symmetry the axes are the conductivity's principal ones, which are found anew at each doping and temperature.", "While one sign of carrier conducts, the coefficient depends on how the relaxation time changes with energy, and not on its length. The second set of values has scattering in proportion to the density of states, which in doped crystals missed measurements by more, nearly always falling short, and sometimes had the wrong sign.", "Doping only moves the Fermi level in the static crystal's bands, which is crude at 10²¹ per cm³. Phonon drag and polarons are left out, and whether the crystal can be so doped or so heated isn't calculated.", "The remaining notes are on the crystal's structure and ground state.", "The gap in r²SCAN is typically 20 to 30% too narrow, by our tests."], "caution": "Some of these results are doubtful; see the notes after them.", "values": {"net_doping_per_cm3": [1e+18, 1e+19, 1e+20, 1e+21], "seebeck_coefficient_microvolt_per_K": {"300 K": [-389, -193, -68, null], "600 K": [-473, -278, -114, null], "900 K": [-531, -335, -158, null]}, "seebeck_coefficient_with_scattering_by_density_of_states_microvolt_per_K": {"300 K": [-357, -161, -46, null], "600 K": [-426, -231, -75, null], "900 K": [-477, -281, -110, null]}, "seebeck_coefficient_by_axis_microvolt_per_K": {"best conducting": {"300 K": [-385, -188, -70, null], "600 K": [-474, -280, -115, null], "900 K": [-532, -336, -158, null]}, "second": {"300 K": [-390, -194, -65, null], "600 K": [-470, -275, -113, null], "900 K": [-533, -337, -160, null]}, "third": {"300 K": [-393, -199, -67, null], "600 K": [-476, -280, -112, null], "900 K": [-527, -331, -154, null]}}, "conductivity_over_relaxation_time_1e18_per_ohm_m_s": {"300 K": [0.067, 0.68, 5.8, null], "600 K": [0.064, 0.63, 5.8, null], "900 K": [0.06, 0.6, 5.7, null]}, "conductivity_over_relaxation_time_by_axis_1e18_per_ohm_m_s": {"best conducting": {"300 K": [0.071, 0.71, 6.2, null], "600 K": [0.066, 0.66, 6.2, null], "900 K": [0.063, 0.63, 6.0, null]}, "second": {"300 K": [0.066, 0.67, 5.7, null], "600 K": [0.063, 0.62, 5.8, null], "900 K": [0.059, 0.59, 5.6, null]}, "third": {"300 K": [0.063, 0.65, 5.5, null], "600 K": [0.062, 0.62, 5.5, null], "900 K": [0.058, 0.58, 5.4, null]}}, "fermi_level_above_the_conduction_band_bottom_eV": {"300 K": [-0.06, 0.02, 0.16, null], "600 K": [-0.16, -0.04, 0.15, null], "900 K": [-0.29, -0.11, 0.13, null]}, "conductivity_mass_in_electron_masses": {"300 K": [0.42, 0.42, 0.48, null], "600 K": [0.44, 0.45, 0.48, null], "900 K": [0.47, 0.47, 0.5, null]}, "seebeck_mass_in_electron_masses": {"300 K": [0.44, 0.42, 0.5, null], "600 K": [0.43, 0.43, 0.45, null], "900 K": [0.45, 0.45, 0.47, null]}, "highest_power_factor_over_relaxation_time_1e10_W_per_m_K2_s": {"300 K": 5.5, "600 K": 16, "900 K": 30}, "doping_at_that_power_factor_per_cm3": {"300 K": 6e+20, "600 K": 6e+20, "900 K": 6e+20}, "seebeck_coefficient_at_that_power_factor_microvolt_per_K": {"300 K": -43, "600 K": -72, "900 K": -91}, "with_a_coefficient_of_at_least_100_microvolt_per_K": {"highest_power_factor_over_relaxation_time_1e10_W_per_m_K2_s": {"300 K": 2.6, "600 K": 7.6, "900 K": 20}, "doping_at_that_power_factor_per_cm3": {"300 K": 2e+19, "600 K": 8e+19, "900 K": 4e+20}, "seebeck_coefficient_at_that_power_factor_microvolt_per_K": {"300 K": -159, "600 K": -125, "900 K": -100}}, "gap_of_these_bands_eV": 5.71}, "structure": {"cell": {"a": 10.789, "b": 8.885, "c": 6.231, "beta": 119.05}, "sites": [["La", "4e", 0, 0.1852, 0.25], ["Al", "4e", 0, 0.8083, 0.25], ["Al", "8f", 0.2044, 0.4411, 0.1755], ["O", "8f", 0.103, 0.2842, 0.0215], ["O", "8f", 0.1097, 0.0805, 0.6807], ["O", "8f", 0.1727, 0.4292, 0.4356]], "relaxed_in": "r²SCAN", "starting_structure": "a calculated one from the Alexandria database"}, "ground_state": {"method": "r²SCAN", "program": "dft", "energy_above_hull_meV_per_atom": 103, "magnetic_order": "none"}, "notes_on_the_results": {"notes": ["The bands are r²SCAN's, corrected by a fit to HSE06's own levels at 50 k-points. Near the edges the fit misses a point that is left out of it by about 11 meV, on average.", "The bands have a gap of 5.71 eV, against a gap of 4.67 eV in r²SCAN with spin–orbit coupling. HSE06 places f bands only roughly, so these results would be unreliable if the narrow f bands of La lay near a band edge, which this calculation doesn't tell.", "Within 0.3 eV of their bottom, the conduction bands have minima at Γ (one valley).", "A null Seebeck coefficient at one doping is where the Fermi level would lie over 0.5 eV beyond the gap, which wasn't calculated.", "The highest power factor is sought among the dopings of 10¹⁷ to 10²¹ per cm³ that give the coefficient the carriers' own sign, and leave the Fermi level within 0.5 eV of the gap. At 300, 600 and 900 K it is still rising at one of those limits. At 300, 600 and 900 K its coefficient is under 100 μV/K in size, so the carriers' own conduction of heat would leave a poor thermoelectric."]}, "run_times": {"this_property": ["r²SCAN+SOC single point with band energies, 6 runs (20 atoms, 36 k-points): from 27 s (bands at 8 k-points) to 2.4 min (bands at 104 k-points) on 16 vCPUs, summing to 7.3 min.", "Gaussian-process model of a hybrid's correction to the bands, 4 runs: 2 to 5 s each on 4 vCPUs, summing to 13 s.", "HSE06+SOC single point with band energies, 3 runs (20 atoms, 18 k-points, light settings): from 9.6 min (bands at 12 k-points) to 15 min (bands at 18 k-points) on 16 vCPUs, summing to 40 min.", "BoltzTraP2, band interpolation and Boltzmann transport (20 atoms, 12 bands, 262 irreducible k-points): 7 s on 4 vCPUs (Intel Xeon).", "BoltzTraP2, band interpolation and search for valleys (20 atoms, 12 bands, 262 irreducible k-points): 3 s on 4 vCPUs (Intel Xeon).", "Together these used 13 vCPU-hours."]}}